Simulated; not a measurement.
{"formula": "Sr2AuRhO6", "space_group": "C2/m", "property": "relaxed structure and formation energy", "method": {"name": "r²SCAN", "program": "our DFT code", "known_error": "On oxides and halides in our tests, it missed measured formation enthalpies by 0.07 eV per atom and volumes by 1% on average. Its competing phases and elements may have used any of our builds. Put on one zero, their energies agreed within 0.13 meV per atom in nine of ten, but about one magnetic run in fifty ended in another state."}, "notes": ["A learned potential took the relaxation's first steps, and DFT finished it. No distortion of lower symmetry was looked for, except any that an order of spins or orbitals brings, so the crystal may be unstable against one.", "The values with spin–orbit coupling rest on a further run, with no atom moved and the spins started along c. All the others leave it out. In our tests on six compounds, our DFT code and VASP differed by 0.01 eV per atom on average in the coupling's effect on the formation energy.", "The hull is built from a list of measured and predicted phases of these elements, in the same method. Most of those were relaxed by a learned potential and then loosely by DFT, which in a few left the potential's cell as it was.", "In our tests the cohesive energies of 22 transition metals missed by 0.4 eV per atom on average, and a compound carries its elements' errors in proportion.", "A label such as O1 counts that element's sites, in the structure's order.", "The formation energy is relative to fcc Sr (ferromagnetic in r²SCAN, unlike the real metal; the moments lower that metal by about 8 meV per Sr atom), fcc Au, fcc Rh and O₂ molecules.", "Our list of phases has no other structure of this formula, so none was compared.", "Its gap is called direct or indirect in the zone of the magnetic cell, which is twice as large as the crystal's primitive cell and folds its bands.", "The magnetic orders were compared without spin–orbit coupling, which is strong on Rh, and can change which is lowest.", "r²SCAN can choose the wrong magnetic order, or give one to a crystal that really has none."], "caution": "Some of these results are doubtful; see the notes after them.", "structure": {"cell": {"a": 10.674, "b": 5.41, "c": 5.145, "beta": 111.67}, "sites": [["Sr", "4i", 0.2313, 0, 0.7111], ["Au", "2a", 0, 0, 0], ["Rh", "2d", 0, 0.5, 0.5], ["O", "4i", 0.3273, 0, 0.2266], ["O", "8j", 0.0773, 0.2467, 0.3068]], "relaxed_in": "r²SCAN", "before_relaxation": {"source": "a calculated one from the Alexandria database", "space_group": "C2/m", "cell": {"a": 10.904, "b": 5.448, "c": 5.196, "beta": 111.55}, "sites": [["Sr", "4i", 0.2344, 0, 0.7142], ["Au", "2a", 0, 0, 0], ["Rh", "2d", 0, 0.5, 0.5], ["O", "4i", 0.3245, 0, 0.2224], ["O", "8j", 0.0771, 0.2459, 0.3121]]}}, "values": {"formation_energy_eV_per_atom": -1.616, "energy_above_hull_meV_per_atom": 60, "cohesive_energy_eV_per_atom": 4.57, "band_gap_eV": 0.28, "gap_is_direct": false, "least_direct_gap_eV": 0.38, "density_g_per_cm3": 6.87, "volume_Å3_per_atom": 13.8, "magnetic_order": "antiferromagnetic", "kind_of_order_is_decided_in_this_method": false, "net_moment_μB_per_formula_unit": 0.0, "formation_energy_with_spin_orbit_eV_per_atom": -1.628, "band_gap_with_spin_orbit_eV": 0.3, "dimensions_of_bonding": 3, "is_polar": false, "nearest_neighbours_Å": {"Rh–O": 1.86, "Au–O": 2.0, "Sr–O": 2.46}, "neighbours": {"Sr": "7 O (5 at 2.46 to 2.51 and 2 at 2.82 Å) [1 more O at 3.03 Å]", "Au": "4 O at 2.00 Å [AuO₄ square, angles 84 to 96°]", "Rh": "6 O (2 at 1.86 and 4 at 2.04 Å) [RhO₆ octahedron, angles 84 to 96°]", "O1": "1 Rh at 1.86 Å and 3 Sr (1 at 2.46 and 2 at 2.82 Å)", "O2": "1 Au at 2.00 Å, 1 Rh at 2.04 Å (Au–O–Rh 135°) and 2 Sr at 2.49 and 2.51 Å"}, "shortest_distances_of_other_pairs_Å": {"Sr–Au": 3.32, "Sr–Rh": 3.42, "Sr–Sr": 3.58, "Au–Rh": 3.73}, "lowest_mixture_of_other_formulas": [{"formula": "SrRhO3", "space_group": "Cmcm", "share_of_atoms": 0.5, "formation_energy_eV_per_atom": -1.853, "structure_is_by_analogy": true}, {"formula": "SrAu2O4", "space_group": "I4_1/a", "share_of_atoms": 0.35, "formation_energy_eV_per_atom": -1.245, "structure_is_from": "the Materials Project"}, {"formula": "SrO2", "space_group": "C2/c", "share_of_atoms": 0.15, "formation_energy_eV_per_atom": -2.097, "structure_is_from": "OQMD"}], "energy_above_that_mixture_meV_per_atom": 60}, "repeats": [{"of": "relaxation and ground state", "report": ["VASP relaxed Sr₂AuRhO₆ again in r²SCAN, from our DFT code's structure but with its own starting spins, with VASP's own PAW files and energies of the elements. Our DFT code's values are in brackets.", "It has space group C2/m, with a = 10.669 Å (10.674 Å), b = 5.414 Å (5.410 Å), c = 5.147 Å (5.145 Å), β = 111.69° (111.67°), and no atom shifted by more than 0.003 Å within the cell.", "Formation energy: −1.621 eV per atom (−1.616).", "Volume: 13.81 Å³ per atom (13.80).", "Gap: 0.18 eV (0.28).", "Net moment: 2.00 μB per formula unit (0.00).", "Largest site moment: 0.84 μB (0.84).", "Magnetism: undecided, since the lowest states are too close to rank with confidence. One has opposed spins and no net moment, and the results here are for another, which is ferromagnetic, with a net moment of 2.00 μB per formula unit (μ₀M = 0.169 T). The moments within atomic spheres, whose radii are about 0.4 of each atom's shortest bond and so grow with it, are Rh 0.84, O1 0.38 μB.", "No state is clearly lower than this one, of those found from seven collinear starts. On the structure relaxed from parallel spins, rougher runs with fewer k-points give the states these energies in meV per Rh, by the share of Rh–Rh pairs that are opposed: none at 5.15 Å, none at 5.41 Å and all at 5.98 Å, −1.4; parallel, 0; all at 5.15 Å, none at 5.41 Å and all at 5.98 Å, +1.0; all at 5.15 Å, none at 5.41 Å and none at 5.98 Å, +1.4. With the full k-points, and relaxed only where that promised a gain, the best other state lies 0.9 meV per Rh lower. That is within these runs' error, and here parallel spins are shown. The gap depends on the order: in r²SCAN and on the same k-points, the other state, with opposed spins and no net moment, has a gap that is 0.13 eV wider. The list leaves out further states, from +2.7 up."], "run_times": {"this_calculation": ["The learned potential PET-OMat, finite-difference Hessian to precondition DFT's relaxation (10 atoms): 11 s on 4 vCPUs (AMD EPYC)."]}}], "notes_on_the_results": {"notes": ["Through its 7 O, Sr shares edges with 4 Sr, 1 Au and 3 Rh, and corners with 2 Sr, 2 Au and 1 Rh. Through its 4 O, Au shares edges with 2 Sr, and corners with 4 Sr and 4 Rh. Through its 6 O, Rh shares edges with 6 Sr, and corners with 2 Sr and 4 Au.", "The SrO₂ in the mixture lies 9 meV per atom below a measured form, which is in space group I4/mmm (COD 1010114).", "The magnetic order is undecided, since the lowest states are too close to rank with confidence.", "The gap depends on the order: in r²SCAN and on the same k-points, another state, with a net moment of 2.0 μB per formula unit, has a gap that is 0.11 eV narrower.", "Spin–orbit coupling changes the gap by at most a third, and on average narrows the direct gaps by under a third of the least one, so the bands are taken not to be inverted by it.", "Without a U, the gap in r²SCAN of a compound with moments on an open d shell can be several times too narrow."]}, "run_times": {"relaxation_and_ground_state": ["The learned potential PET-MAD, first guess at the structure, which DFT may not use (10 atoms): 15 s on 4 vCPUs (AMD EPYC).", "Our DFT code, r²SCAN single point, 6 runs (10 atoms): from 8 s (135 k-points, light settings) to 15 s (144 k-points, spin-polarised, light settings) on 4 vCPUs (AMD EPYC), summing to 79 s.", "Our DFT code, r²SCAN single point, 10 runs (spin-polarised): from 8 s (10 atoms, 6×6×6 k-mesh, light settings) to 14 s (20 atoms, 108 k-points, light settings) on 16 vCPUs (AMD EPYC), summing to 1.9 min.", "Our DFT code, r²SCAN relaxation (10 atoms, 300 k-points, spin-polarised, 9 steps): 29 s on 16 vCPUs (AMD EPYC).", "Our DFT code, r²SCAN single point with band energies, 4 runs (20 atoms, spin-polarised): from 12 s (48 k-points, bands at 14 k-points) to 30 s (150 k-points, bands at 163 k-points) on 16 vCPUs (AMD EPYC), summing to 69 s.", "Our DFT code, r²SCAN+SOC single point with band energies, 2 runs (20 atoms, 48 k-points): 35 s (bands at 14 k-points) and 44 s (with a search for the band edges over many further k-points) on 16 vCPUs (AMD EPYC).", "Together these used 84 vCPU-minutes."]}}